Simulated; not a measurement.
{"formula": "HfGeS3", "space_group": "Pnma", "property": "band gap under pressure", "method": {"name": "r²SCAN+rVV10, from cells of slightly less and more volume with the shape and atoms relaxed, at 0 K", "program": "dft", "known_error": "In our tests of r²SCAN on nine mostly stiff crystals without moments, the gap's dE/d ln V was on average 1.0 eV from the measured one and its dE/dP 7 meV per GPa, though a soft crystal's error per GPa can be many times that."}, "notes": ["Its molecules, chains or layers are only weakly bound to one another, so the modulus, and any slope per GPa, is rough.", "The slopes leave out spin–orbit coupling, which can change them.", "The remaining notes are on the crystal's structure and ground state.", "The gap in r²SCAN+rVV10 is typically 20 to 30% too narrow, by our tests."], "structure": {"cell": {"a": 9.286, "b": 3.609, "c": 13.719}, "sites": [["Hf", "4c", 0.1568, 0.25, 0.05], ["Ge", "4c", 0.0659, 0.25, 0.659], ["S", "4c", 0.0151, 0.25, 0.8905], ["S", "4c", 0.171, 0.25, 0.4938], ["S", "4c", 0.2779, 0.25, 0.2139]], "relaxed_in": "r²SCAN+rVV10", "starting_structure": "a calculated one from the Alexandria database"}, "values": {"gap_slope_with_pressure_meV_per_GPa": -67.5, "gap_slope_with_log_volume_eV": 1.64, "least_direct_gap_slope_with_log_volume_eV": 1.56, "hydrostatic_bulk_modulus_GPa": 24.3}, "ground_state": {"method": "r²SCAN+rVV10", "program": "dft", "energy_above_hull_meV_per_atom": 5, "band_gap_eV": 1.27, "band_gap_with_spin_orbit_eV": 1.27, "magnetic_order": "none"}, "notes_on_the_results": {"notes": ["With 2% less and more volume (steps of 0.02 in ln V), and the shape and atoms relaxed, the pressure changes by +0.53 and −0.44 GPa, which is a bulk modulus of 24.3 GPa. Each 1% of volume changes a by 0.28%, b by 0.10% and c by 0.63%.", "The r²SCAN+rVV10 gap changes by −34 meV when squeezed and by +32 meV when stretched, so dE/d ln V is 1.64 eV and dE/dP is −67.5 meV per GPa.", "The least direct gap changes by −32 meV when squeezed and by +30 meV when stretched, so its dE/d ln V is 1.56 eV and its dE/dP is −64.1 meV per GPa."]}, "run_times": {"this_property": ["r²SCAN+rVV10 relaxation in a fixed cell, 8 runs (20 atoms, 84 k-points): from 8 s (1 step) to 34 s (6 steps) on 16 vCPUs, summing to 2.6 min.", "r²SCAN+rVV10 single point with band energies, 3 runs (20 atoms, 20 k-points): from 9 s to 10 s (both of those: bands at 29 k-points) on 16 vCPUs (AMD EPYC), summing to 28 s.", "Together these used 49 vCPU-minutes."]}}